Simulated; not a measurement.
{"formula": "Tl2Pb(SeO4)2", "space_group": "R-3m", "property": "Bader charges", "method": {"name": "r²SCAN+rVV10, with Bader's analysis of the density", "program": "our DFT code", "known_error": "In our tests on over 100 crystals, our DFT code's and VASP's mean charges of an element differed by 0.01 e in the median, and by about 0.3 e at most, in perchlorates, where our DFT code's match a calculation with all the electrons."}, "notes": ["A Bader charge is not an oxidation state: in a salt it's usually smaller, and in an alloy it also counts how the atoms share the space.", "Our own script averages the atoms' charges, and gives any maximum of the density on a bond between two like atoms of a non-metal or metalloid to those atoms.", "The values leave out spin–orbit coupling.", "The remaining notes are on the crystal's structure and ground state.", "The gap in r²SCAN+rVV10 is typically 20 to 30% too narrow, by our tests.", "With spin–orbit coupling a gap in r²SCAN+rVV10 is usually too narrow, so it needn't be nearer the real one than the gap without."], "values": {"mean_charges_e": {"Tl": 0.85, "Pb": 1.54, "Se": 2.93, "O": -1.14}, "mean_basin_volumes_Å3": {"Tl": 25.4, "Pb": 21.1, "Se": 8.2, "O": 14.9}}, "structure": {"cell": {"a": 5.724, "c": 21.971}, "sites": [["Tl", "6c", 0, 0, 0.2002], ["Pb", "3a", 0, 0, 0], ["Se", "6c", 0, 0, 0.3965], ["O", "6c", 0, 0, 0.3218], ["O", "18h", 0.157, 0.843, 0.5779]], "relaxed_in": "r²SCAN+rVV10", "starting_structure": "a calculated one from the Materials Cloud three-dimensional crystals database, as copied in the data set Massive Atomic Diversity"}, "ground_state": {"method": "r²SCAN+rVV10", "program": "our DFT code", "energy_above_hull_meV_per_atom": 0, "magnetic_order": "none"}, "run_times": {"this_property": ["Our DFT code, r²SCAN+rVV10 single point with Bader charges (13 atoms, 196 k-points): 16 s on 4 vCPUs (AMD EPYC)."]}}